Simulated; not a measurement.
{"formula": "Na2AcIrO6", "space_group": "P2_1/c", "property": "orbital make-up of the electronic states", "method": {"name": "r²SCAN, with Löwdin's projections of the states", "program": "our DFT code", "known_error": "In our tests on 61 crystals, our DFT code and VASP agreed within 0.05 eV on a centre and 1 point on a share nine times in ten, but another choice of orbitals often changes a share by 10 to 60% of itself, and typically moves a centre by 0.1 eV, or by 0.3 for an early metal's d and 0.7 for a metal's p."}, "notes": ["Our DFT code projects the states on free atoms' orbitals, made orthogonal by Löwdin's method, and our own script averages over energy, so counts and shares are approximate.", "A shell's centre is the mean energy of the middle 80% of its filled states, over all its element's atoms, and its marks are the means around their 10% and 90% points. Its count includes its share of the bonds, so a formally empty shell has one too.", "What a shell has below the lowest energy that is counted, as in the 2s bands of N, O and F, is left out, so its count can be short.", "Energies are from the valence-band top, and states are counted down to −12 eV. A shell may have gaps between its marks, so its centre is a mean and needn't be a level. Weight in a distant band can pull a mark far out, and the centre too.", "The shares of the highest filled and the lowest empty state are means over any states that are degenerate with them. Those within 0.3 eV can differ, since a flatter band nearby can outweigh that state.", "The rest of the states lies in shells that aren't named, such as most elements' outer s, or in no orbital, as between the atoms. Most metals' empty p shells aren't projected on, so their neighbours' counts and shares take in part of that weight.", "The d shell of Ac is wide enough to take in part of the neighbours' states, so its weight in the filled states can be too high.", "The f shell of Ac is empty in the free atom, so its count is mixed in from other states, and its weight in the filled states depends much on the projection.", "These states are calculated without spin–orbit coupling, which would split Ir 5d, and could mix or swap the make-up of the band edges.", "The remaining notes are on the crystal's structure and ground state.", "The ground state's band edges weren't searched for again with spin–orbit coupling, so its gap with that may be too wide. The ground state's two gaps alone don't show whether spin–orbit coupling has inverted the bands.", "The magnetic orders were compared without spin–orbit coupling, which is strong on Ir, and can change which is lowest.", "r²SCAN can choose the wrong magnetic order, or give one to a crystal that really has none."], "caution": "The crystal's structure or ground state is in some doubt; see the notes after the results.", "values": {"filled_shells": {"Ac 6d": {"electrons_per_atom": 1.1, "centre_eV": -3.06, "lower_mark_eV": -6.3, "upper_mark_eV": -0.9}, "Ac 5f": {"electrons_per_atom": 0.5, "centre_eV": -2.43, "lower_mark_eV": -5.7, "upper_mark_eV": -0.7}, "Ir 5d": {"electrons_per_atom": 5.8, "centre_eV": -5.61, "lower_mark_eV": -6.5, "upper_mark_eV": -1.2}, "O 2p": {"electrons_per_atom": 4.8, "centre_eV": -2.54, "lower_mark_eV": -5.8, "upper_mark_eV": -0.9}}, "shares_within_0.3_eV_of_the_valence_band_top_percent": {"O 2p": 58, "Ir 5d": 34, "Ac 6d": 3, "Ac 5f": 2, "the rest": 3}, "shares_within_0.3_eV_of_the_conduction_band_bottom_percent": {"O 2p": 60, "Ir 5d": 34, "Ac 6d": 2, "Ac 5f": 1, "the rest": 3}, "shares_of_the_highest_filled_state_percent": {"O 2p": 61, "Ir 5d": 33, "Ac 5f": 2, "Ac 6d": 1, "the rest": 3}, "shares_of_the_lowest_empty_state_percent": {"O 2p": 57, "Ir 5d": 35, "Ac 6d": 3, "Ac 5f": 1, "the rest": 3}}, "structure": {"cell": {"a": 5.641, "b": 6.024, "c": 9.907, "beta": 124.62}, "sites": [["Na", "4e", 0.2213, 0.0415, 0.7317], ["Ac", "2a", 0, 0, 0], ["Ir", "2d", 0.5, 0, 0.5], ["O", "4e", 0.1836, 0.1629, 0.4599], ["O", "4e", 0.2556, 0.7411, 0.4114], ["O", "4e", 0.4042, 0.0784, 0.2893]], "relaxed_in": "r²SCAN", "starting_structure": "a calculated one from the Alexandria database"}, "ground_state": {"method": "r²SCAN", "program": "our DFT code", "energy_above_hull_meV_per_atom": 110, "magnetic_order": "antiferromagnetic"}, "notes_on_the_results": {"notes": ["The remaining notes are on the crystal's structure and ground state.", "Without a U, the gap in r²SCAN of a compound with moments on an open d shell can be several times too narrow."]}, "run_times": {"this_property": ["Our DFT code, r²SCAN single point with density of states (40 atoms, 96 k-points, 324-point k-mesh for the density of states, spin-polarised): 3.8 min on 16 vCPUs (AMD EPYC)."]}}